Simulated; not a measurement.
{"formula": "CdV2O6", "space_group": "C2/m", "property": "point defect", "of": {"defect": "interstitial H"}, "method": {"name": "HSE06 supercell at one k-point, with the atoms held where r²SCAN left them after a search in PBEsol, and corrected for its size", "program": "VASP 6.6.1, with our DFT code for the band gap and the permittivities, and pydefect 0.10.1 for the correction"}, "notes": ["Charges from +1 to −1 were calculated, in a supercell of 72 atoms whose images lie 9.9 Å apart. There, at one mean-value k-point, away from Γ, VASP relaxed eleven defect structures with PBEsol, and then, with r²SCAN, the best at each charge that the defect held. A relaxation stops, often at its first step in the second functional, once it is predicted to gain under 4 meV more in the first or 8 meV in the second, and that gain is counted. One that runs out of steps may have up to 50 meV left. The size correction (after Kumagai and Oba) uses a static permittivity of 9 to 27 by axis.", "Only its likeliest places were calculated, so a lower one may have been missed. Only the nearest neighbours are listed, so longer bonds may be left out.", "In such a compound of V, HSE06's gap may be too wide as well as too narrow, and the levels' depths err with it.", "The remaining notes are on the crystal's structure and ground state.", "In our tests on thirteen oxides of pentavalent V, the gap in r²SCAN was from 13% narrower than the measured one to 30% wider, and more often wider."], "caution": "Some of these results are doubtful; see the notes after them.", "values": {"host_band_gap_eV": 3.69, "stable_charges": [1, 0], "transition_levels": [{"charges": "+1/0", "above_valence_band_eV": 2.06, "below_conduction_band_eV": 1.63}]}, "structure": {"cell": {"a": 9.403, "b": 3.538, "c": 6.979, "beta": 112.48}, "sites": [["Cd", "2a", 0, 0, 0], ["V", "4i", 0.1863, 0, 0.6398], ["O", "4i", 0.0298, 0, 0.6976], ["O", "4i", 0.3051, 0, 0.4361], ["O", "4i", 0.3338, 0, 0.8706]], "relaxed_in": "r²SCAN", "starting_structure": "a measured one from the Crystallography Open Database"}, "ground_state": {"method": "r²SCAN", "program": "our DFT code", "energy_above_hull_meV_per_atom": 0, "magnetic_order": "none"}, "notes_on_the_results": {"notes": ["VASP then ran HSE06 on two of the defect's structures and on the perfect cell, with the atoms held. Those are the states that were stable in r²SCAN or might become so, and the hybrid hasn't tested any other charge. The valence-band top is the perfect cell's highest level, moved by r²SCAN's step from its k-point to the true top, and the gap of 3.7 eV is HSE06's by our DFT code.", "As the Fermi level rises through the gap, the defect's charge goes from +1 to 0. (+1/0) lies 2.06 eV above the valence-band top and 1.63 eV below the conduction-band bottom. No negative state was found to be stable in the gap.", "Counting from the valence-band top, the study from r²SCAN's energies, in the same gap, has (+1/0) at 2.44 eV.", "At a charge of +1, it has 1 O at 0.97 Å. At a charge of 0, with one unpaired electron and 84% of the atoms' spin on one V, it has 1 O at 0.99 Å.", "At a charge of 0, HSE06 leaves a force of 0.7 eV/Å, net of any in the perfect cell, on an atom, so that state might gain up to some tenths of an eV by relaxing.", "Another form of this crystal is 1 meV per atom lower, so this one may be unstable to a distortion that this supercell can't hold."], "on_the_method": {"known_error": "This sort of defect wasn't checked systematically, but donors' levels deeper than 0.1 eV were 0.3 eV from measured ones on average, and anion vacancies' 0.5 eV."}}, "run_times": {"this_property": ["Our DFT code, r²SCAN single point (9 atoms, 100 k-points): 6 s on 4 vCPUs (Intel Xeon 6975P-C).", "Our DFT code, HSE06 single point with band energies (9 atoms, 100 k-points, bands at 6 k-points): 36 s on 16 vCPUs (AMD EPYC).", "Our DFT code, r²SCAN single point with band energies (9 atoms, 225 k-points, bands at 4 k-points): 15 s on 4 vCPUs (Intel Xeon Platinum 8259CL).", "Our DFT code, r²SCAN DFPT Γ-point phonons, permittivity and Born charges with their ground state (9 atoms, 144 k-points, further k-points of its own for the field's response): 14 s on 16 vCPUs (AMD EPYC).", "pydefect, finite-size charge corrections, 12 runs: 2 s each on 4 vCPUs, summing to 24 s.", "Its runs, timed or not, include those on the perfect crystal, and the semilocal search for the defect's structures."]}}